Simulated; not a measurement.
{"formula": "CaRu2Sb3", "space_group": "Cmcm", "property": "optical response and colour of a metal", "method": {"name": "r²SCAN", "program": "dft", "known_error": "In our tests on 21 metals, its reflectance near 633 nm missed the measured one by 4 percentage points in the median, but by 19 to 28 in copper, TiN and AuAl₂, and in an earlier test by 38 in VN."}, "notes": ["The spectrum is that of independent particles, without local fields or spin–orbit coupling. The free electrons' damping isn't calculated, but taken as 0.1 eV. The transitions between bands are smeared by 0.1 eV, and their lifetimes, which would smooth peaks and dips, are left out.", "A reflectance is a flat surface's at normal incidence, and the colour is that of its mirror reflection in daylight. They and ε are means over polarisations. The film is free-standing and has that mean ε, and the sunlight is AM1.5G. The sphere is far smaller than the wavelength, and a value for a range is a mean over photon energy.", "The lowest plasmon is taken as the first energy at which ε₁ rises through zero with an ε₂ under 2, or under 5 if that zero is sharp. The strongest peak of energy loss can lie far higher. Over 8 eV ε₁ often grazes zero, so the plasmon can be many eV wide, and another zero could have counted. Its energy hasn't been tested against measurement."], "structure": {"cell": {"a": 4.438, "b": 13.203, "c": 8.842}, "sites": [["Ca", "4c", 0, 0.1873, 0.25], ["Ru", "4a", 0, 0, 0], ["Ru", "4c", 0, 0.4834, 0.25], ["Sb", "4c", 0, 0.8789, 0.25], ["Sb", "8f", 0, 0.3784, 0.5203]], "relaxed_in": "r²SCAN", "starting_structure": "a calculated one from the Alexandria database"}, "values": {"unscreened_plasma_energy_of_free_electrons_eV": 3.02, "least_unscreened_plasma_energy_over_polarisations_eV": 1.91, "polarisation_of_plasmon_and_onset": "along a", "lowest_plasmon_eV": 17.25, "interband_onset_eV": null, "reflectance_percent": {"450 nm": 46, "550 nm": 47, "633 nm": 46, "650 nm": 46}, "permittivity_at_633_nm": {"ε1": 8.0, "ε2": 17}, "interband_ε2": {"0.5 eV": 32, "0.75 eV": 22, "1 eV": 12, "1.25 eV": 14, "1.5 eV": 15, "2 eV": 17, "3 eV": 13, "5 eV": 11}, "colour_CIELAB": {"L*": 74, "a*": -1, "b*": 1, "C*": 1}, "sunlight_absorbed_by_an_opaque_piece_percent": 53, "daylight_through_a_10_nm_film_percent": 26, "width_of_hyperbolic_range_eV": 0.0, "absorption_of_a_small_sphere_in_water_um2_per_um3": {"400 to 700 nm": 13, "700 to 1350 nm": 5.4}, "mean_interband_ε2_from_800_to_2500_nm": 18}, "ground_state": {"method": "r²SCAN", "program": "dft", "energy_above_hull_meV_per_atom": 111, "magnetic_order": "none"}, "notes_on_the_results": {"notes": ["The free electrons' plasma energy is 3.02 eV (3.7 along a, 1.9 along b and 3.2 along c). The plasmon is given for light polarised along a, where the crystal conducts best. That polarisation's ε₁ first rises through zero at 1.09 eV, but with an ε₂ of 14 that is too damped to count as a plasmon. The lowest zero that is sharp, or has little loss, is the plasmon at 17.25 eV.", "Up to 8 eV, the mean ε₂ of the transitions between bands has a local peak of 19 at 1.8 eV. For light polarised along a, the ε₂ of the transitions between bands is already over 1 at 0.3 eV, the lowest energy that is looked at, so no onset is given. A clear window, in which it stays under 1 just above the plasmon, is looked for only where the plasmon lies under 5 eV.", "At 633 nm, depending on the polarisation, it reflects 45% along a, 43% along b and 49% along c, a contrast of 6 points.", "The absorption of a small sphere of it in water has no strong, clear peak between 0.5 and 5 eV, but rises to 43 μm² per μm³ by 5 eV. The sphere's plasmon needs ε₁ near −3.5 and a small ε₂.", "From 4.30 eV to 5.20 eV, ε₁ is negative for one polarisation and positive for another, and that is the widest of several such stretches. But to count as hyperbolic it has to be larger in size than ε₂ in both, and no such range is 0.05 eV wide. Within that stretch it comes nearest at 4.84 eV, where ε is 0.58 + 9.5i along a, 2.7 + 13i along b and −1.8 + 11i along c."]}, "run_times": {"this_property": ["r²SCAN single point with independent-particle optics (12 atoms, 240 k-points, 60-point k-mesh for the optics, 192 bands, k·p interpolation between the k-points): 1.9 min on 4 vCPUs (AMD EPYC)."]}}